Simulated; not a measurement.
{"formula": "SrPd4F12", "space_group": "Im-3", "property": "phonon spectrum", "method": {"name": "harmonic phonons by finite displacements in r²SCAN", "program": "Our DFT code for the forces and phonopy 4.13 for the interpolation, with our own scripts for the force constants and sums", "known_error": "In our tests of r²SCAN, 11 of 136 crystals with a measured structure had an imaginary mode, and in 7 crystals whose lowest mode was at 20i to 73i cm⁻¹, VASP's lay within 9 cm⁻¹ of it."}, "notes": ["The force constants are from frozen waves at 5 distinct wavevectors, on a superlattice that is at least 13 Å across.", "Its magnetic state has less symmetry than its space group, as has any distortion that comes with it, which can split modes, and where it makes two kinds of one named point, the softer is listed.", "The electrons are smeared by 0.15 eV, which weakens any anomaly that comes from the Fermi surface.", "The zone's boundary is listed only where a wave doubles the cell.", "The k-points can move a metal's low modes far: in our tests a denser mesh raised one by half in one metal, and made a large imaginary one real in another.", "The spectrum is that of this magnetic state, and weak moments that the real metal lacks could hide an instability.", "The dispersion's lines are in the reciprocal axes of the conventional cell, and run from Γ up to the wave that doubles the primitive cell. A point with * is interpolated, which is least sure for the lowest branches, and can make a real mode imaginary. The moments make some equivalent directions unlike. Each line is only one of those, and its indices don't say which.", "A negative frequency is an imaginary one.", "The remaining notes are on the crystal's structure and ground state.", "Without a U, r²SCAN can turn an insulating oxide or halide with moments into a metal.", "r²SCAN can give a metal moments that are too large, or that the real one lacks, and can choose the wrong order."], "caution": "Some of these results are doubtful; see the notes after them.", "values": {"has_imaginary_modes": true, "most_imaginary_frequency_cm-1": -507, "most_imaginary_at": "H", "highest_frequency_cm-1": 549, "optical_frequencies_at_gamma_cm-1": [-477, -392, -78, 95, 97, 100, 103, 111, 112, 124, 138, 142, 143, 149, 151, 153, 155, 161, 179, 184, 185, 186, 188, 204, 206, 209, 215, 231, 231, 232, 234, 250, 262, 263, 264, 285, 290, 302, 308, 313, 316, 368, 447, 458, 472, 476, 524, 524], "frequencies_at_zone_boundary_cm-1": {"H": [-507, -118, -64, 53, 59, 63, 87, 91, 99, 105, 106, 109, 110, 114, 119, 136, 145, 153, 157, 163, 166, 177, 182, 183, 188, 191, 215, 219, 221, 224, 227, 227, 234, 235, 241, 242, 255, 264, 266, 287, 294, 295, 304, 347, 371, 448, 458, 469, 479, 523, 524], "N": [-431, -428, 37, 50, 59, 70, 100, 103, 106, 107, 115, 120, 120, 128, 129, 137, 154, 161, 164, 169, 177, 182, 186, 196, 200, 208, 212, 223, 223, 224, 227, 228, 232, 240, 240, 248, 249, 262, 274, 313, 316, 334, 334, 339, 342, 436, 442, 450, 454, 523, 524]}, "dispersion_cm-1": {"(ζ, 0, 0)": {"ζ = 0": [-477, -392, -78, 0, 0, 0, 95, 97, 100, 103, 111, 112, 124, 138, 142, 143, 149, 151, 153, 155, 161, 179, 184, 185, 186, 188, 204, 206, 209, 215, 231, 231, 232, 235, 250, 262, 263, 263, 285, 290, 302, 308, 313, 316, 368, 447, 458, 472, 476, 524, 524], "ζ = 1/2*": [-85, 48, 48, 72, 93, 93, 94, 98, 114, 117, 125, 126, 135, 140, 149, 150, 160, 162, 167, 168, 174, 182, 195, 196, 206, 210, 217, 222, 223, 226, 232, 242, 252, 257, 258, 261, 279, 281, 293, 295, 296, 323, 373, 437, 451, 454, 455, 472, 476, 480, 498], "ζ = 1": [-507, -118, -64, 53, 59, 63, 87, 91, 99, 105, 106, 109, 110, 114, 119, 136, 145, 153, 157, 163, 166, 177, 182, 183, 188, 191, 215, 219, 221, 224, 227, 227, 234, 235, 241, 242, 255, 264, 266, 287, 294, 295, 304, 347, 371, 448, 458, 469, 479, 523, 524]}, "(ζ, ζ, 0)": {"ζ = 0": [-477, -392, -78, 0, 0, 0, 95, 97, 100, 103, 111, 112, 124, 138, 142, 143, 149, 151, 153, 155, 161, 179, 184, 185, 186, 188, 204, 206, 209, 215, 231, 231, 232, 235, 250, 262, 263, 263, 285, 290, 302, 308, 313, 316, 368, 447, 458, 472, 476, 524, 524], "ζ = 1/4*": [-322, -213, -38, 37, 47, 70, 91, 97, 101, 110, 113, 127, 132, 135, 140, 144, 147, 150, 160, 170, 181, 183, 185, 186, 194, 195, 209, 212, 216, 224, 227, 231, 236, 244, 251, 251, 259, 272, 284, 288, 290, 317, 330, 359, 388, 447, 448, 472, 473, 528, 539], "ζ = 1/2": [42, 48, 65, 80, 95, 95, 100, 100, 115, 118, 123, 131, 134, 147, 147, 148, 156, 170, 171, 181, 187, 191, 196, 203, 210, 215, 216, 222, 224, 227, 228, 229, 232, 253, 258, 267, 276, 285, 288, 288, 307, 398, 406, 418, 424, 452, 455, 456, 460, 472, 473]}, "(ζ, ζ, ζ)": {"ζ = 0": [-477, -392, -78, 0, 0, 0, 95, 97, 100, 103, 111, 112, 124, 138, 142, 143, 149, 151, 153, 155, 161, 179, 184, 185, 186, 188, 204, 206, 209, 215, 231, 231, 232, 235, 250, 262, 263, 263, 285, 290, 302, 308, 313, 316, 368, 447, 458, 472, 476, 524, 524], "ζ = 1/2*": [64, 68, 70, 81, 88, 96, 100, 103, 109, 111, 122, 123, 146, 146, 150, 162, 164, 169, 174, 188, 190, 194, 198, 210, 215, 216, 220, 225, 232, 234, 235, 245, 257, 259, 265, 268, 272, 293, 299, 336, 339, 346, 347, 413, 430, 437, 437, 446, 454, 471, 474], "ζ = 1": [-507, -118, -64, 53, 59, 63, 87, 91, 99, 105, 106, 109, 110, 114, 119, 136, 145, 153, 157, 163, 166, 177, 182, 183, 188, 191, 215, 219, 221, 224, 227, 227, 234, 235, 241, 242, 255, 264, 266, 287, 294, 295, 304, 347, 371, 448, 458, 469, 479, 523, 524]}}, "density_of_states": {"bin_width_cm-1": 40, "percent_of_modes": [1, 6, 12, 12, 13, 18, 11, 6, 3, 2, 3, 6, 2, 2], "percent_imaginary": 3.1}, "mean_frequency_cm-1": null, "zero_point_energy_meV_per_atom": null, "vibrational_entropy_J_per_K_mol_atoms": null, "isochoric_heat_capacity_J_per_K_mol_atoms": null}, "structure": {"cell": {"a": 8.073}, "sites": [["Sr", "2a", 0, 0, 0], ["Pd", "8c", 0.25, 0.25, 0.25], ["F", "24g", 0, 0.1927, 0.2678]], "relaxed_in": "r²SCAN", "starting_structure": "a calculated one from the Alexandria database"}, "ground_state": {"method": "r²SCAN", "program": "our DFT code", "energy_above_hull_meV_per_atom": 55, "magnetic_order": "antiferromagnetic"}, "notes_on_the_results": {"notes": ["The imaginary modes weren't calculated again with more k-points, although too few can make one where the bands are steep.", "There are imaginary modes at 3 of the 5 wavevectors that were calculated. The lowest calculated mode is 507i cm⁻¹ at H. It has 100% of its kinetic energy on F, and moves the atoms mostly across the wavevector. F moves furthest. So in r²SCAN the crystal would distort at 0 K, but that functional can invent such a mode in a magnetic metal. In our test it gave a stable ferromagnet (hcp Co) a mode of about 250i cm⁻¹ in two codes, where PBEsol has a real one at 266 cm⁻¹.", "The sums over the modes don't count as values, since they need every mode to be real. With every imaginary mode, which is 3.1% of all, taken as a real one of the same size, the sums over the zone give a mean frequency of 229 cm⁻¹, a zero-point energy of 42.7 meV per atom, and at 298 K an entropy of 27.9 and a heat capacity of 22.1 J/(K·mol of atoms).", "It's calculated as a metal, without LO–TO splitting, so if the real crystal has a gap, the top of each band of modes may be too low.", "The forces are those of its calculated antiferromagnetic order at 0 K.", "The remaining notes are on the crystal's structure and ground state.", "In its magnetic order, a distortion strains the crystal by up to 2.8% and shifts atoms by up to 0.08 Å, which is averaged out in the structure that is given."]}, "run_times": {"this_property": ["Our DFT code, r²SCAN single point, 73 runs (spin-polarised): from 30 s (17 atoms, 6×6×6 k-mesh) to 2.0 min (34 atoms, 108 k-points) on 16 vCPUs (AMD EPYC), summing to 1.7 h.", "phonopy, phonon spectrum and thermal properties from given force constants (17 atoms): 2 s on 4 vCPUs (AMD EPYC).", "phonopy, phonon density of states from given force constants (17 atoms): 2 s on 4 vCPUs (AMD EPYC).", "phonopy, phonon dispersion from given force constants (17 atoms): 1 s on 4 vCPUs (AMD EPYC).", "Together these used 28 vCPU-hours."]}}